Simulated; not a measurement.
{"formula": "PrBr2Cl", "space_group": "P2_1/m", "property": "band gap", "method": {"name": "HSE06, without phonons or spin–orbit coupling", "program": "our DFT code"}, "notes": ["Real 4f levels can lie within the gap, and absorb light below it.", "Coordinates of k are in the reciprocal axes of the conventional cell.", "The remaining notes are on the crystal's structure and ground state.", "Pr is calculated as trivalent, with its 4f electrons held in the core, so their moment and levels are left out. Its PAW file is pslibrary's, regenerated with an added f projector that was set by agreement with VASP."], "values": {"band_gap_eV": 4.68, "gap_type": "indirect, but nearly direct", "valence_top_at": "zone-boundary point k = (0.5, 0, −0.5)", "conduction_bottom_at": "Γ", "least_direct_gap_eV": 4.69, "least_direct_gap_at": "Γ"}, "structure": {"cell": {"a": 7.54, "b": 4.389, "c": 7.716, "beta": 116.64}, "sites": [["Pr", "2e", 0.1641, 0.25, 0.3323], ["Br", "2e", 0.1262, 0.25, 0.911], ["Br", "2e", 0.5724, 0.25, 0.7068], ["Cl", "2e", 0.8169, 0.25, 0.4115]], "relaxed_in": "r²SCAN+rVV10", "starting_structure": "a calculated one from the Open Quantum Materials Database"}, "ground_state": {"method": "r²SCAN+rVV10", "program": "our DFT code", "energy_above_hull_meV_per_atom": 0, "band_gap_eV": 4.01, "magnetic_order_without_4f_moments": "none"}, "notes_on_the_results": {"on_the_method": {"known_error": "In our tests on ten ionic halides to which it gave 4 to 6 eV, HSE06 was 1.1 to 2.6 eV narrower than the measured band gap."}}, "run_times": {"this_property": ["Our DFT code, HSE06 single point with band energies (8 atoms, 30 k-points, bands at 6 k-points): 60 s on 16 vCPUs (Intel Xeon)."]}}